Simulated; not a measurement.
{"step": "Al(N(CH3)2)3* → Al(N(CH3)2)2* + N(CH3)2*", "covered_by": "F*, 18 in the cell, or 11.2 a nm²", "face": "RuAl(100)", "about": "Part of a network of reactions for the thermal atomic layer deposition of RuAl on itself. The slab was cut from the crystal at rev-vdW-DF2's lattice (a = 2.993 Å), and is 8.8 Å thick, with its lowest 57% of atoms held and Al outermost. In rev-vdW-DF2 it had the lowest surface energy of 8 endings of 5 low-index faces that aren't polar, each in its smallest cell, at chemical potentials midway between those of the film's equilibria with its two neighbouring solids. In rev-vdW-DF2's tests of this slab with Cl, CO and an adatom, a finer k-mesh than the energies' moved an energy of adsorption by up to 0.02 eV (0.9%), a wider cell (where the site was the same) by 0.02 eV (0.9%), and more held layers by 0.02 eV (1.2%), where the percentages are of those energies' mean size.", "method": "Plane-wave PAW DFT in our DFT code. rev-vdW-DF2 made the structures and vibrations, from starts that learned potentials proposed, and r²SCAN+rVV10, optB88-vdW and RPBE are single points on those structures. optB88-vdW is close kin to rev-vdW-DF2, so their agreement shows little. RPBE has no dispersion, so it binds large fragments too weakly, to the slab and to each other. A star marks what is adsorbed. Energies are electronic, with no zero-point energy unless they say so. PET-MAD ran with D3 dispersion. The slab is Al72Ru54, with its lowest 72 atoms held, in a cell of 1.61 nm² by 27.5 Å, with a dipole correction. Its k-mesh is 2×2 shifted for structures and 3×3 for energies, which are extrapolated from a Gaussian smearing of 0.2 eV. Each energy had a search for lower electronic states. rev-vdW-DF2's also tested for a magnet, and the other methods have spin only where it found one. In a bond or a structure the slab's atoms are marked (s) and the layer's (l), and z is from the slab's highest atom under the layer alone. Atoms count as bonded within 1.22 times the sum of their covalent radii plus 0.1 Å, and hollows of different stacking aren't told apart. Wavenumbers are with the slab held still, so by the reduced mass the stretch of a bond to one of its atoms is too low, by up to about half where that atom is much the lighter. The layer is held still too, so the stretch of a heavy atom's bond to one of its light atoms can be several times too low. The layer's copies are spectators, and whatever the equation names is added to them. Every structure has that same count, which stay whole on the slab but are arranged anew, and its energy is taken against the layer alone, as its own search arranged it, which needn't be the lowest way. What is added can squeeze the spectators into the rest of a small cell, which can cost more than on a wide face at this coverage. Only a metal atom that is added, bare or in a complex, may bond to spectators, and not if one of its ligands is their like. Any other bond to one counts as another species, and so as another step. Whether such a layer would form, or last at a process's temperature, isn't tested here. Each reactant and product is at its lowest found, in a cell of its own with the whole layer. But Al(N(CH3)2)3* was sought by landing the free molecule, so a lower form may lie behind a barrier. A path may pass through such a form, and the values still count from the given one.", "the_layer_alone_in_rev-vdW-DF2": {"copies_by_their_bonds": {"F to 2 Al": 13, "F to 1 Al": 5}, "it_rebuilds_the_face": "It moves atoms of the slab by up to about 1.0 Å."}, "search": "The learned potential PET-MAD began 18 scans and 40 guesses with the bonds half made, tried tops in 64 further arrangements of the spectators, and refined the lowest. DFT tried 3 of its lowest paths, and a lower one may exist. Moves between sites, of the spectators too, are taken to be faster than the step.", "known_errors": ["Against 15 barriers of small molecules on Ru, Rh, Ir and NiAl, derived from measurements (three are those of functionals that match molecular beams, one of them RPBE), the mean absolute error was 0.41 eV (46% of the mean size) in rev-vdW-DF2, 0.50 (55%) in r²SCAN+rVV10, 0.35 (39%) in optB88-vdW and 0.16 (18%) in RPBE. On average rev-vdW-DF2 put the 7 from the gas 0.56 eV (77%) too low, the 5 splittings on the surface 0.29 eV (31%) too low and the 3 recombinations 0.28 eV (22%) too high. In rev-vdW-DF2, 29 differences between them of over 0.2 eV (0.87 on average) were 58% off, and 86% had the right sign. So rev-vdW-DF2 missed our pass mark (0.2 eV and 25%, with differences under 50% off and 85% right in sign). RPBE met it. Trends between faces are barely tested. No measured case had a halogen, a precursor or a large ligand, or was on Mo or a silicide.", "In all 26 whole reactions that were checked against tabulated enthalpies (of metal halides, carbonyls and RuO₄), all four methods put the way from the gaseous precursor to the film too far uphill, by a mean 1.6 to 1.9 eV a molecule (47% to 57% of the mean size). Their spread doesn't show this error, and how it's shared among the steps is unknown.", "That check is of clean faces. Among spectators only two values were checked, water's binding among O on Ru and CO's barrier to burning among O on Rh (with 0.44 of a layer, against the measured 0.5), and the mean absolute error was 0.18 eV (20% of the mean size) in rev-vdW-DF2, 0.33 (37%) in r²SCAN+rVV10, 0.18 (21%) in optB88-vdW and 0.27 (30%) in RPBE. These are too few for a pass.", "A lower arrangement may exist. A fragment that is no step's reactant has seldom had such a start.", "Of 161 random states and tops on covered faces, a search twice as long from another seed found one lower by over 0.1 eV for 29 (18%), by 1.12 eV at most, and only a higher one for 25. It found one for 1 of the 2 that had none.", "In 14 random cases with no spin in the narrower cells, VASP's r²SCAN+rVV10 gave the saddles' heights over their two ends within 0.008 eV of this program's on average (1.0% of their mean size), and 0.04 eV at worst."], "outcome": "The top is a saddle that was converged on DFT's forces, with a negative curvature along its mode. DFT relaxations from its two sides gave the structures before and after it. Those could stop at 0.05 eV/Å, so either may be a shelf and no true minimum.", "top_above_the_reactants_eV": {"covered": {"rev-vdW-DF2": 1.29, "r²SCAN+rVV10": 1.56, "optB88-vdW": 1.24, "RPBE": 0.37, "range": "1.19 eV, 107% of their mean size (0.32 eV without RPBE)"}, "clean": {"rev-vdW-DF2": 0.8, "r²SCAN+rVV10": 0.93, "optB88-vdW": 0.78, "RPBE": 0.64}}, "top_above_the_free_molecule_eV": {"covered": {"rev-vdW-DF2": -2.06, "r²SCAN+rVV10": -2.06, "optB88-vdW": -2.22, "RPBE": -0.25, "range": "1.97 eV, 120% of their mean size (0.16 eV without RPBE)", "signs": "agree"}, "clean": {"rev-vdW-DF2": -2.16, "r²SCAN+rVV10": -2.19, "optB88-vdW": -2.27, "RPBE": -0.51}}, "rise_of_the_top_from_the_clean_face_eV": {"rev-vdW-DF2": 0.1, "r²SCAN+rVV10": 0.13, "optB88-vdW": 0.05, "RPBE": 0.26, "range": "0.21 eV, 156% of their mean size (0.08 eV without RPBE)", "signs": "agree"}, "rates": {"about": "By transition-state theory, at kT/h over the highest in free energy of the top and the two sides, with no tunnelling, diffusion or count of equivalent paths. Where two fragments meet, a constant is per site, and is to be multiplied by both coverages. The adsorbate's atoms vibrate harmonically on a rigid slab, with imaginary modes and those under 50 cm⁻¹ raised to that, which understates the entropy of what is loosely bound. They leave out the layer's own vibrations and the entropy of its arrangements. The products apart have no energy here, so no rise to them is counted.", "°C": [200, 300, 400], "forward": {"rev-vdW-DF2_zero_point_change_to_the_top_eV": -0.16, "rev-vdW-DF2_prefactor_over_the_top_at_300_°C_per_s": "5.5e+14", "log10_rate_constant_per_s": {"rev-vdW-DF2": [2.5, 4.8, 6.3], "r²SCAN+rVV10": [-0.3, 2.4, 4.4], "optB88-vdW": [3.1, 5.2, 6.8], "RPBE": [12.3, 12.9, 13.1], "range": [12.6, 10.5, 8.7], "range_without_RPBE": [3.4, 2.8, 2.4]}}, "from_the_gas": {"about": "Of an ideal gas that is trapped at every collision, and then either leaves or takes this step, on 15 sites a nm². It assumes a free way to where the path begins, which may be a ready hole in the layer, so the real chance may be orders of magnitude lower.", "collisions_per_site_and_s_at_10_Pa": [6400.0, 5800.0, 5400.0], "log10_chance_per_collision_if_the_way_in_is_free": {"rev-vdW-DF2": [0.0, 0.0, 0.0], "r²SCAN+rVV10": [0.0, 0.0, 0.0], "optB88-vdW": [0.0, 0.0, 0.0], "RPBE": [-5.0, -5.2, -5.5], "range": [5.0, 5.2, 5.5], "range_without_RPBE": [0.0, 0.0, 0.0]}}}, "in_rev-vdW-DF2": {"apart": {"Al(N(CH3)2)3*": "Al to 1 Al; N to 1 Al (×2); Al to a spectator's F (×2)"}, "along_the_path": {"before": {"eV_against_the_top_on_the_structures_mesh": -0.38, "parting_Al1–N24_Å": 2.04, "bonded": "N to 1 Al; Al to a spectator's F (×2)"}, "top": {"eV_against_the_top_on_the_structures_mesh": 0.0, "parting_Al1–N24_Å": 2.84, "bonded": "N to 1 Al; Al to a spectator's F (×2)"}, "after": {"eV_against_the_top_on_the_structures_mesh": -0.31, "parting_Al1–N24_Å": 3.94, "bonded": "N to 1 Al; Al to a spectator's F (×2)"}}, "at_the_top": {"bonds_to_the_slab_Å": {"N24–Al(s)": [1.93]}, "own_bonds_Å": {"Al1–N6": 1.83, "C2–N6": 1.45, "N6–C7": 1.45, "Al1–N15": 1.83, "C11–N15": 1.45, "N15–C16": 1.45, "C20–N24": 1.48, "N24–C25": 1.48}, "bader_charge_e": 0.79, "bader_charges_e": {"Al1": 2.49, "C2": 0.35, "N6": -1.28, "C7": 0.35, "C11": 0.34, "N15": -1.27, "C16": 0.35, "C20": 0.28, "N24": -1.35, "C25": 0.31}, "work_function_eV": {"the_layer_alone": 6.42, "with_it": 5.04}, "moment_of_the_cell_μB": 0.65, "wavenumbers_cm-1": "113i 49 68 76 95 113 114 141 152 180 182 192 212 217 226 234 240 246 248 273 313 322 335 342 375 412 417 502 577 610 895 954 971 1019 1041 1044 1055 1056 1070 1087 1092 1097 1112 1159 1165 1199 1225 1239 1386 1389 1391 1403 1407 1408 1412 1415 1420 1426 1433 1435 1439 1450 1452 1462 1464 1471 2841 2847 2857 2860 2867 2881 2890 2896 2899 2899 2903 2977 2987 2995 3028 3045 3059 3103", "to_the_nearest_spectators_Å": ["Al1–F(l) 1.81", "Al1–F(l) 1.83", "H23–F(l) 2.15"], "structure_Å": "Al1 0.00 0.00 2.16; C2 1.05 0.73 4.69; H3 0.09 1.27 4.68; H4 1.85 1.44 4.98; H5 0.99 -0.04 5.49; N6 1.33 0.12 3.41; C7 2.61 -0.56 3.39; H8 2.68 -1.25 4.25; H9 3.45 0.16 3.48; H10 2.75 -1.13 2.47; C11 -2.69 -0.17 3.34; H12 -3.47 -0.92 3.11; H13 -2.85 0.12 4.40; H14 -2.87 0.70 2.71; N15 -1.37 -0.72 3.15; C16 -1.11 -1.88 3.97; H17 -1.15 -1.63 5.06; H18 -1.88 -2.66 3.80; H19 -0.12 -2.31 3.76; C20 -0.49 3.34 1.93; H21 -0.65 3.05 2.99; H22 -0.35 4.44 1.94; H23 -1.42 3.11 1.39; N24 0.68 2.65 1.38; C25 1.83 3.02 2.23; H26 2.05 4.10 2.17; H27 2.72 2.44 1.97; H28 1.59 2.82 3.28; Al(s) 0.83 2.75 -0.54; F(l) 0.72 -1.16 0.97; F(l) -1.17 0.64 0.90; F(l) -3.46 2.67 0.87"}}, "notes": ["Al(N(CH3)2)3* is bound differently on the clean face (Al to 4 Al and 1 Ru; N to 1 Al (×2)), so the two faces' values are of unlike states.", "The top's structure and vibrations were found without spin. Its single point has spin, which lowers it by 0.02 eV in rev-vdW-DF2.", "The two faces' tops are bound in unlike ways, so their difference includes a change of path."], "doubts": ["The barrier to getting through the layer from the gas has no estimate here, and may be what limits this step."], "run_times": ["a search for a fragment's layers with the learned potential PET-MAD (164 atoms): 4,022 s on 16 vCPUs (AMD EPYC).", "anneals by molecular dynamics, and relaxations with a learned potential, and not DFT (144 atoms): 42 s on one shared H100.", "relaxations with a learned potential, and not DFT (144 atoms): 1 s on one shared H100.", "rev-vdW-DF2 relaxation of a slab in our DFT code, 5 runs (144 atoms): 113 to 471 s each on 16 vCPUs (AMD EPYC, Intel Xeon).", "rev-vdW-DF2 single point on a slab in our DFT code, with a search for lower electronic states, 4 runs (144 to 172 atoms): 62 to 1,923 s each on 16 vCPUs (AMD EPYC, Intel Xeon).", "a search for a fragment's poses with the learned potential PET-MAD (154 atoms): 1,726 s on 16 vCPUs (AMD EPYC).", "a search for a step's saddles with the learned potential PET-MAD, 2 runs (154 to 172 atoms): 1,851 to 2,910 s each on 16 vCPUs (AMD EPYC).", "a search for a fragment's poses among spectators with the learned potential PET-MAD (172 atoms): 2,257 s on 16 vCPUs (AMD EPYC).", "rev-vdW-DF2 search for a saddle and its ends in our DFT code, with the learned potential PET-MAD choosing the steps (172 atoms): 6,774 s on 16 vCPUs (Intel Xeon).", "r²SCAN+rVV10 single point on a slab in our DFT code, with a search for lower electronic states (144 atoms): 532 s on 16 vCPUs (Intel Xeon).", "optB88-vdW single point on a slab in our DFT code, with a search for lower electronic states (144 atoms): 75 s on 16 vCPUs (AMD EPYC).", "RPBE single point on a slab in our DFT code, with a search for lower electronic states (144 atoms): 61 s on 16 vCPUs (AMD EPYC).", "r²SCAN+rVV10 single point on a slab in our DFT code, with a search for lower electronic states (172 atoms): 1,108 s on 32 vCPUs (AMD EPYC).", "optB88-vdW single point on a slab in our DFT code, with a search for lower electronic states (172 atoms): 202 s on 32 vCPUs (AMD EPYC).", "RPBE single point on a slab in our DFT code, with a search for lower electronic states (172 atoms): 163 s on 32 vCPUs (AMD EPYC).", "rev-vdW-DF2 force constants of an adsorbate by finite differences in our DFT code, 5 runs (172 atoms): 765 to 1,226 s each on 16 vCPUs (AMD EPYC, Intel Xeon)."]}